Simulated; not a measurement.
{"formula": "Cs5Cd2Tl11", "space_group": "Amm2", "property": "surface energy and work function", "of": {"face": "(0 0 1)", "terminations": ["Tl, with 2 Cs at 0.13 Å, Tl at 1.97 Å, 2 Tl at 2.53 Å, 2 Cs at 2.96 Å, 2 Tl (out of CsTl2) at 3.97 Å and 2 Cd at 4.90 Å beneath it as cut", "Cs (out of CsTl2), with Tl at 2.82 Å, 2 Tl at 3.47 Å and 2 Tl at 4.90 Å beneath it as cut"]}, "method": {"name": "r²SCAN on a slab", "program": "dft", "known_error": "In our r²SCAN tests, work functions were 0.2 eV too low on average and up to 0.7 (37 faces of 16 crystals), and five elements' mean surface energies within 21% of measurement; compounds' are untested."}, "notes": ["The surface stress is rough: in our test on one face of a metal, it went from 0.8 to 1.9 N/m with the mesh and the thickness.", "The cut isn't flat, but goes round some atoms.", "The cut breaks 19.1 Cs–Tl (3.94 to 4.19 Å) and 11.4 Cs–Cs (4.53 to 4.83 Å) bonds per nm², for the two new faces together.", "The slab's two sides differ, so its energy and stress are their means, and any pair of numbers is in the order of the terminations.", "The slab is bare and stoichiometric. A learned potential (PET-OMat) chose its cut and starting positions, from which r²SCAN relaxed it, with its middle held. A reconstruction may have been missed, and no other thickness was tried.", "The values leave out spin–orbit coupling."], "caution": "Some of these results are doubtful; see the notes after them.", "values": {"mean_surface_energy_J_per_m2": 0.25, "work_function_eV": [1.74, 1.44], "mean_tensile_surface_stress_averaged_over_directions_N_per_m": 0.2, "outer_atoms_move_out_from_slab_middle_A": [{"Tl": -0.03}, {"Cs": -0.25}]}, "structure": {"cell": {"a": 5.723, "b": 18.333, "c": 13.432}, "sites": [["Cs", "2a", 0, 0, 0], ["Cs", "4d", 0, 0.1904, 0.2147], ["Cs", "4e", 0.5, 0.1913, 0.925], ["Cd", "4c", 0.2501, 0, 0.5698], ["Tl", "2a", 0, 0, 0.3518], ["Tl", "2b", 0.5, 0, 0.205], ["Tl", "2b", 0.5, 0, 0.7904], ["Tl", "4d", 0, 0.0958, 0.7417], ["Tl", "4d", 0, 0.155, 0.5003], ["Tl", "4e", 0.5, 0.0993, 0.3936], ["Tl", "4e", 0.5, 0.1533, 0.6353]], "relaxed_in": "r²SCAN", "starting_structure": "a calculated one from the Materials Project", "slab": {"atoms": 36, "thickness_A": 13.4, "surface_cell": {"a": 5.72, "b": 18.33, "gamma": 90.0}}}, "ground_state": {"method": "r²SCAN", "program": "dft", "energy_above_hull_meV_per_atom": 0, "magnetic_order": "none"}, "notes_on_the_results": {"notes": ["The atoms of so soft a crystal can stay where the learned potential left them, with forces under the limit, so the outer atoms' moves are unsure.", "Another cut of this face gives 0.37 J/m², as the mean of its two sides."]}, "run_times": {"this_property": ["The learned potential PET-OMat, first guess at the structure, which DFT may not use (18 atoms): 7 s on 4 vCPUs (AMD EPYC).", "The learned potential PET-OMat, screening and relaxations of candidate slabs, 3 runs (at most 112 atoms): from 65 s (1 face) to 6.1 min (12 faces) on 16 vCPUs, summing to 8.7 min.", "r²SCAN relaxation in a fixed cell, 6 runs (cell with vacuum): from 67 s (18 atoms, 28 k-points, 5 steps) to 3.7 min (36 atoms, 21 k-points, 5 steps) on 16 vCPUs, summing to 12 min.", "r²SCAN single point, 10 runs: from 42 s (18 atoms, 50 k-points, cell with vacuum) to 3.6 min (36 atoms, 150 k-points) on 16 vCPUs, summing to 18 min.", "Together these used 10 vCPU-hours.", "These runs were for 6 cuts of its faces together."]}}